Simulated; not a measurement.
{"formula": "Ba2Pd2Cu", "space_group": "C2/c", "property": "orbital make-up of the electronic states", "method": {"name": "r²SCAN, with Löwdin's projections of the states", "program": "our DFT code", "known_error": "In our tests on 61 crystals, our DFT code and VASP agreed within 0.05 eV on a centre and 1 point on a share nine times in ten, but another choice of orbitals often changes a share by 10 to 60% of itself, and typically moves a centre by 0.1 eV, or by 0.3 for an early metal's d and 0.7 for a metal's p."}, "notes": ["Our DFT code projects the states on free atoms' orbitals, made orthogonal by Löwdin's method, and our own script averages over energy, so counts and shares are approximate.", "A shell's centre is the mean energy of the middle 80% of its filled states, over all its element's atoms, and its marks are the means around their 10% and 90% points. Its count includes its share of the bonds, so a formally empty shell has one too.", "Energies are from the Fermi level, and states are counted down to −12 eV, or −17 for Ba 5p. A shell may have gaps between its marks, so its centre is a mean and needn't be a level. Weight in a distant band can pull a mark far out, and the centre too.", "Densities of states are of both spins, and are converged to about 5%, except beside narrow peaks and in dips. Those at the Fermi level are averaged over about 0.1 eV, so beside a steep edge they take in its tail.", "The rest of the states lies in shells that aren't named, such as most elements' outer s, or in no orbital, as between the atoms. Most metals' empty p shells aren't projected on, so their neighbours' counts and shares take in part of that weight.", "The empty d shell of Ba is projected on for the shares, and not for the counts.", "The d shell of Ba is wide enough to take in part of the neighbours' states, so its weight at the Fermi level can be too high.", "These states are calculated without spin–orbit coupling, which would split Ba 5p."], "values": {"filled_shells": {"Ba 5p": {"electrons_per_atom": 6.0, "centre_eV": -14.13, "lower_mark_eV": -14.6, "upper_mark_eV": -13.7}, "Pd 4d": {"electrons_per_atom": 9.6, "centre_eV": -2.92, "lower_mark_eV": -3.8, "upper_mark_eV": -1.9}, "Cu 3d": {"electrons_per_atom": 9.8, "centre_eV": -2.59, "lower_mark_eV": -3.5, "upper_mark_eV": -1.8}}, "states_at_the_fermi_level_per_eV_per_atom": 0.38, "mean_states_per_eV_per_atom_in_ranges_from_the_fermi_level": {"−1.5 to 0 eV": 0.35, "−0.3 to 0 eV": 0.26, "0 to 0.3 eV": 0.56, "0 to 1.5 eV": 0.69}, "shares_at_the_fermi_level_percent": {"Ba 5d": 48, "Pd 4d": 11, "Cu 3d": 3, "the rest": 37}, "states_at_the_fermi_level_per_eV_per_atom_of_its_element": {"Ba 5d": 0.46, "Pd 4d": 0.11, "Cu 3d": 0.064}}, "structure": {"cell": {"a": 10.014, "b": 6.063, "c": 8.613, "beta": 103}, "sites": [["Ba", "8f", 0.1529, 0.1312, 0.1551], ["Pd", "8f", 0.1215, 0.3762, 0.5045], ["Cu", "4e", 0, 0.6134, 0.25]], "relaxed_in": "r²SCAN", "starting_structure": "a calculated one from the Alexandria database"}, "ground_state": {"method": "r²SCAN", "program": "our DFT code", "energy_above_hull_meV_per_atom": 55, "magnetic_order": "none"}, "notes_on_the_results": {"notes": ["Within 1.5 eV of the Fermi level the density of states, per eV and atom and averaged over about 0.1 eV, is highest (1.02) at the upper end of that range. Within 1.5 eV of the Fermi level it is lowest (0.23) at −0.25 eV."]}, "run_times": {"this_property": ["Our DFT code, r²SCAN single point with density of states, 2 runs (10 atoms, 245 k-points, 1,352-point k-mesh for the density of states): 82 to 93 s each on 16 vCPUs (Intel Xeon).", "Of these, the runs added for the analysis of the shells (methods run: r²SCAN) used 22 vCPU-minutes.", "Of these, the runs added for the analysis of the Fermi level (methods run: r²SCAN) used 25 vCPU-minutes.", "A calculation may also rest on runs that weren't added for it."]}}